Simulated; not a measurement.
{"formula": "Zn2TeSe", "space_group": "R3m", "property": "point defect", "of": {"defect": "Se on Zn's site", "site": ["Zn", "3a", 0, 0, 0]}, "method": {"name": "r²SCAN+rVV10 supercell at one k-point, searched from several starting structures in PBEsol, corrected for its size, and set against HSE06's band edges", "program": "VASP 6.6.1, with our DFT code for the band edges and the permittivity, and pydefect 0.10.1 for the correction", "known_error": "This sort of defect wasn't checked systematically, but donors' levels deeper than 0.1 eV were 0.4 eV from measured ones on average, and anion vacancies' 0.6 eV; formation energies were 0.5 eV off for Schottky and Frenkel pairs, nearly all in halides, and a like calculation of neutral oxygen vacancies was 0.8 eV off."}, "notes": ["Charges from +4 to −2 were calculated, in a supercell of 48 atoms whose images lie 11.0 Å apart. There, at one mean-value k-point, away from Γ, VASP relaxed 30 defect structures with PBEsol, and then, with r²SCAN+rVV10, the best at each charge that the defect held. A relaxation stops, often at its first step in the second functional, once it is predicted to gain under 4 meV more in the first or 8 meV in the second, and that gain is counted. One that runs out of steps may have up to 50 meV left. The size correction (after Kumagai and Oba) uses a static permittivity of 10.0 to 10.2 by axis. Of two sites it is on the one that is lowest at a charge of +4, by 0.80 eV in PBEsol. Its other charges were started only there, and on another site its levels may differ.", "The remaining notes are on the crystal's structure and ground state.", "Without spin–orbit coupling, a narrow gap in r²SCAN+rVV10 of a compound of Sb, Te, Hg or Tl can be too wide as well as too narrow.", "With spin–orbit coupling a gap in r²SCAN+rVV10 is usually too narrow, so it needn't be nearer the real one than the gap without."], "caution": "Some of these results are doubtful; see the notes after them.", "values": {"host_band_gap_eV": 1.55, "stable_charges": [2, 1, 0, -2], "transition_levels": [{"charges": "+2/+1", "above_valence_band_eV": 0.06, "below_conduction_band_eV": 1.49}, {"charges": "+1/0", "above_valence_band_eV": 0.28, "below_conduction_band_eV": 1.27}, {"charges": "0/-2", "above_valence_band_eV": 1.02, "below_conduction_band_eV": 0.52}], "formation_energy_with_fermi_level_at_valence_band_top_eV": {"+2": 2.22, "+1": 2.28, "0": 2.55, "-1": 3.98, "-2": 4.59}, "formation_energy_with_fermi_level_in_mid_gap_eV": 2.55, "growth_for_these_energies": {"favours_the_defect": "most", "chemical_potentials_from_elements_at_0_K_eV": {"Se": -0.59, "Zn": -1.07}, "in_equilibrium_with": ["the phases into which the crystal would decompose, in its place", "elemental Te", "solid ZnSe from the Materials Project", "solid ZnTe from the Materials Project"]}, "opposite_growth": {"chemical_potentials_from_elements_at_0_K_eV": {"Se": -1.66, "Zn": 0.0}, "in_equilibrium_with": ["the phases into which the crystal would decompose, in its place", "elemental Zn", "solid ZnSe from the Materials Project"], "adds_to_formation_energy_eV": 2.14}, "unpaired_electrons": {"+2": 0, "+1": 1, "0": 0, "-2": 0}, "capture_of_a_carrier": {"charge_before": -1, "captures": "electron", "zero_phonon_line_eV": 0.93, "relaxation_energy_eV": 1.3, "mean_phonon_energy_meV": null, "huang_rhys_factor": null, "classical_barrier_to_nonradiative_capture_eV": null, "emission_peak_if_radiative_eV": null, "emission_width_at_300_K_eV": null}}, "structure": {"cell": {"a": 4.151, "c": 20.311}, "sites": [["Zn", "3a", 0, 0, 0], ["Zn", "3a", 0, 0, 0.4894], ["Te", "3a", 0, 0, 0.6189], ["Se", "3a", 0, 0, 0.1201]], "relaxed_in": "r²SCAN+rVV10", "starting_structure": "a calculated one from the Materials Project"}, "ground_state": {"method": "r²SCAN+rVV10", "program": "our DFT code", "energy_above_hull_meV_per_atom": 31, "magnetic_order": "none"}, "notes_on_the_results": {"notes": ["Aligned by the mean electrostatic potential, HSE06's valence-band top lies 0.26 eV below r²SCAN+rVV10's, and its conduction-band bottom 0.26 eV above r²SCAN+rVV10's, whose gap is 1.02 eV with the supercell's settings. These values leave out spin–orbit coupling, which narrows the ground state's gap by 0.26 eV. Unless it is said below, a deep level stays put while those edges move, so its depth changes by that edge's shift.", "The level (0/−2) takes more than one electron at once (negative U), and there the charge −1 lies 0.41 eV higher.", "At a charge of +2, it has 3 Te at 2.71 Å and 1 Se at 2.80 Å, where Zn had 1 Se at 2.44 Å and 3 Te at 2.59 Å. At a charge of +1, with one unpaired electron and 81% of the atoms' spin on two Se and three Te, it has 3 Te at 2.66 to 2.68 Å and 1 Se at 3.21 Å, where Zn had 1 Se at 2.44 Å and 3 Te at 2.59 Å, and lies 0.6 Å off the site. At a charge of 0, it has 3 Te at 2.68 to 2.72 Å, where Zn had 1 Se at 2.44 Å and 3 Te at 2.59 Å (of which 1 Se is now 3.42 Å away), and lies 1.0 Å off the site. At a charge of −2, it has 1 Se at 2.41 Å and 2 Zn at 2.46 Å, where Zn had 1 Se at 2.44 Å and 3 Te at 2.59 Å (of which 3 Te are now 3.22 to 3.77 Å away), and lies 2.0 Å off the site, and one Se atom has moved 1.5 Å away from the defect's site, and one Se and one Te have formed a bond of 2.98 Å.", "These energies put the crystal 31 meV per atom above its competing phases of other formulas, so it is taken as level with them, which narrows the chemical potentials' range or fixes them.", "At a charge of −1 the defect can capture an electron from the conduction-band bottom, which frees 0.93 eV. The atoms then rearrange, by 33.7 amu^½ Å in mass-weighted distance, and give 1.30 eV to phonons, which is more than that, so it gives off no light. An atom moves by 1.5 Å or more, so that distance is too long if a like site lies nearer. By the forces that set off that motion, the phonons' mean energy is 8 meV, and so the Huang–Rhys factor is 154. The two states' parabolas cross 0.03 eV up, which is the classical barrier to capture without light. Any error in HSE06's gap passes into these energies. This capture is at the level (−1/−2), 0.61 eV above the valence-band top and 0.93 eV below the conduction-band bottom. That isn't among the levels above, since the state at a charge of −1 misses being stable by 0.41 eV where it comes nearest. In that state, with one unpaired electron and 78% of the atoms' spin on one Se and two Te, it has 1 Zn at 2.43 Å and 3 Te at 2.60 to 2.95 Å, where Zn had 1 Se at 2.44 Å and 3 Te at 2.59 Å (of which 1 Se is now 3.46 Å away), and lies 1.3 Å off the site, and one Te atom has moved 1.0 Å away from the defect's site. One pair of parabolas doesn't describe so long a move, so the phonons' energy, the Huang–Rhys factor and the barrier can't be trusted. In our tests in GaN, this method's emission peaks were 0.15 to 0.9 eV too low.", "That near the valence-band top, and at so high a charge, (+2/+1) may not lie in the gap at all, given the error of the correction for the cell's size.", "The level (+2/+1) lies inside r²SCAN's own valence band, and would leave the gap if it moved with that edge to HSE06's. The charge +1 is stable by only 0.11 eV, which is within this method's error, so it may not be stable at all. At a charge of −2 it has moved so far that it is really an interstitial beside a vacancy. Only the nearest neighbours are listed, so longer bonds may be left out.", "The remaining notes are on the crystal's structure and ground state.", "Another structure of this formula, one from Alexandria in space group I-42d, lies 17 meV per atom below the crystal."]}, "run_times": {"this_property": ["Our DFT code, r²SCAN single point, 2 runs (4 atoms): 4 s (108 k-points) and 7 s (392 k-points) on 4 vCPUs.", "Our DFT code, r²SCAN single point with band energies, 3 runs (4 atoms): from 5 s (108 k-points, bands at 68 k-points) to 9 s (108 k-points, bands at 3 k-points) on 4 vCPUs, summing to 19 s.", "Our DFT code, HSE06 single point (4 atoms, 196 k-points): 26 s on 16 vCPUs (Intel Xeon).", "Our DFT code, r²SCAN DFPT Γ-point phonons, permittivity and Born charges with their ground state (4 atoms, 256 k-points, 864-point k-mesh for the density and further k-points of its own for the field's response): 2.5 min on 4 vCPUs (Intel Xeon Platinum 8488C).", "pydefect, finite-size charge corrections, 30 runs: 2 to 4 s each on 4 vCPUs (AMD EPYC), summing to 71 s.", "Its runs, timed or not, include those on the perfect crystal, and any on an element, but not those behind its hull of competing phases."]}}